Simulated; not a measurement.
{"formula": "Sc3Ir7B2", "space_group": "Cmmm", "property": "orbital make-up of the electronic states", "method": {"name": "r²SCAN, with Löwdin's projections of the states", "program": "our DFT code", "known_error": "In our tests on 61 crystals, our DFT code and VASP agreed within 0.05 eV on a centre and 1 point on a share nine times in ten, but another choice of orbitals often changes a share by 10 to 60% of itself, and typically moves a centre by 0.1 eV, or by 0.3 for an early metal's d and 0.7 for a metal's p."}, "notes": ["Our DFT code projects the states on free atoms' orbitals, made orthogonal by Löwdin's method, and our own script averages over energy, so counts and shares are approximate.", "A shell's centre is the mean energy of the middle 80% of its filled states, over all its element's atoms, and its marks are the means around their 10% and 90% points. Its count includes its share of the bonds, so a formally empty shell has one too.", "Energies are from the Fermi level, and states are counted down to −12 eV, or −17 for Sc 3d and B 2p. A shell may have gaps between its marks, so its centre is a mean and needn't be a level. Weight in a distant band can pull a mark far out, and the centre too.", "Densities of states are of both spins, and are converged to about 5%, except beside narrow peaks and in dips. Those at the Fermi level are averaged over about 0.1 eV, so beside a steep edge they take in its tail.", "The rest of the states lies in shells that aren't named, such as most elements' outer s, or in no orbital, as between the atoms. Most metals' empty p shells aren't projected on, so their neighbours' counts and shares take in part of that weight.", "The d shell of Sc is wide enough to take in part of the neighbours' states, so its weight in the filled states and at the Fermi level can be too high.", "These states are calculated without spin–orbit coupling, which would split Ir 5d."], "values": {"filled_shells": {"Sc 3d": {"electrons_per_atom": 1.8, "centre_eV": -2.78, "lower_mark_eV": -5.4, "upper_mark_eV": -0.7}, "Ir 5d": {"electrons_per_atom": 8.0, "centre_eV": -3.26, "lower_mark_eV": -6.0, "upper_mark_eV": -1.1}, "B 2p": {"electrons_per_atom": 2.7, "centre_eV": -5.68, "lower_mark_eV": -7.8, "upper_mark_eV": -1.9}}, "states_at_the_fermi_level_per_eV_per_atom": 0.45, "mean_states_per_eV_per_atom_in_ranges_from_the_fermi_level": {"−1.5 to 0 eV": 0.67, "−0.3 to 0 eV": 0.44, "0 to 0.3 eV": 0.43, "0 to 1.5 eV": 0.35}, "shares_at_the_fermi_level_percent": {"Ir 5d": 72, "Sc 3d": 14, "B 2p": 4, "the rest": 10}, "states_at_the_fermi_level_per_eV_per_atom_of_its_element": {"Sc 3d": 0.26, "Ir 5d": 0.56, "B 2p": 0.097}}, "structure": {"cell": {"a": 4.086, "b": 20.617, "c": 4.102}, "sites": [["Sc", "2a", 0, 0, 0], ["Sc", "4i", 0, 0.1917, 0], ["Ir", "2c", 0.5, 0, 0.5], ["Ir", "4i", 0, 0.4068, 0], ["Ir", "4j", 0, 0.0966, 0.5], ["Ir", "4j", 0, 0.2934, 0.5], ["B", "4j", 0, 0.3913, 0.5]], "relaxed_in": "r²SCAN", "starting_structure": "a calculated one from the Alexandria database"}, "ground_state": {"method": "r²SCAN", "program": "our DFT code", "energy_above_hull_meV_per_atom": 107, "magnetic_order": "none"}, "notes_on_the_results": {"notes": ["Within 1.5 eV of the Fermi level the density of states, per eV and atom and averaged over about 0.1 eV, is highest (1.16) at the lower end of that range. Within 1.5 eV of the Fermi level it is lowest (0.16) at +0.75 eV."]}, "run_times": {"this_property": ["Our DFT code, r²SCAN single point with density of states (12 atoms, 9×9×9 k-mesh, 16×16×16 k-mesh for the density of states): 85 s on 16 vCPUs (Intel Xeon)."]}}